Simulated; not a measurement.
{"formula": "CoP4O12", "space_group": "P-1", "property": "effective masses", "method": {"name": "r²SCAN+U without spin–orbit coupling or phonons, as the bare bands' conductivity masses, averaged over each edge's carriers at 300 K", "program": "The DFT code and BoltzTraP2 26.3.1"}, "notes": ["A carrier's mass is the harmonic mean over directions.", "The distance to the next band is the least at one k-point, among the states within 0.1 eV of the edge.", "A density-of-states mass is that of one band with both spins which would hold as many carriers.", "The moments are held in their order, which a real crystal may have lost at 300 K. Another order, even of nearly the same energy, can halve or double a heavy mass.", "Values are capped at 50 mₑ. A heavier mass is only rough, and the interpolation's noise can make it far too light.", "These masses can depend strongly on the U, and with the same U two codes differed by a quarter in one of our tests. Real carriers in such a crystal may hop as small polarons, which are left out.", "Coordinates of k are in the reciprocal axes of the conventional cell.", "The remaining notes are on the crystal's structure and ground state.", "In our tests on oxides, the gap in r²SCAN with a U missed measured ones by 0.5 eV on average, and was about as often too wide as too narrow.", "r²SCAN+U can choose the wrong magnetic order, or give one to a crystal that really has none.", "With a U, an order of the d orbitals can distort a crystal far more than it really does."], "caution": "Some of these results are doubtful; see the notes after them.", "structure": {"cell": {"a": 7.182, "b": 7.642, "c": 9.141, "alpha": 107.93, "beta": 90.49, "gamma": 117.66}, "sites": [["Co", "1a", 0, 0, 0], ["Co", "1f", 0.5, 0, 0.5], ["P", "2i", 0.0605, 0.8132, 0.6237], ["P", "2i", 0.212, 0.4106, 0.919], ["P", "2i", 0.2533, 0.8134, 0.1257], ["P", "2i", 0.3072, 0.5914, 0.5785], ["O", "2i", 0.0265, 0.657, 0.156], ["O", "2i", 0.0287, 0.9314, 0.7738], ["O", "2i", 0.1353, 0.655, 0.6512], ["O", "2i", 0.17, 0.3484, 0.4842], ["O", "2i", 0.197, 0.3033, 0.0338], ["O", "2i", 0.2005, 0.9326, 0.53], ["O", "2i", 0.2292, 0.9468, 0.0443], ["O", "2i", 0.314, 0.6567, 0.0035], ["O", "2i", 0.3328, 0.3708, 0.7907], ["O", "2i", 0.4074, 0.7086, 0.4701], ["O", "2i", 0.4153, 0.9237, 0.2703], ["O", "2i", 0.4672, 0.6272, 0.7069]], "relaxed_in": "r²SCAN+U (U = 2.3 eV on Co)", "starting_structure": "a calculated one from the Alexandria database"}, "values": {"electron_mass_mₑ": 28, "electron_masses_by_direction_mₑ": {"at 28° from [110]": 12, "at 24° from [111]": "over 50", "at 4° from [1−1−1]": "over 50"}, "electron_density_of_states_mass_mₑ": 8.8, "effective_density_of_conduction_states_at_300_K_per_cm3": 6.5e+20, "conduction_bottom_at": "zone-boundary point k = (0, 0.5, 0)", "distance_to_the_next_conduction_band_of_its_spin_eV": 0.02, "distance_to_the_conduction_bottom_of_the_other_spin_eV": 0.18, "hole_mass_mₑ": 11, "hole_masses_by_direction_mₑ": {"at 16° from [11−1]": 6.1, "at 12° from [111]": 12, "at 12° from [1−10]": 42}, "hole_density_of_states_mass_mₑ": 11, "effective_density_of_valence_states_at_300_K_per_cm3": 8.7e+20, "valence_top_at": "Γ", "distance_to_the_next_valence_band_of_its_spin_eV": 0.0, "distance_to_the_valence_top_of_the_other_spin_eV": 0.02}, "ground_state": {"method": "r²SCAN+U", "program": "dft", "energy_above_hull_meV_per_atom": 76, "magnetic_order": "ferrimagnetic", "kind_of_order_is_decided_in_this_method": false}, "notes_on_the_results": {"notes": ["Electrons, whose edge lies at the zone-boundary point k = (0, 0.5, 0): 12.0 mₑ at 28° from [110], 56 at 24° from [111] and 130 at 4° from [1−1−1], with a harmonic mean of 27.5. Their density-of-states mass, that of one band with both spins which would hold as many carriers as all their valleys do, is 8.78 mₑ. At the edge's own wavevector, the next band of its spin lies 0.12 eV higher. Among the states within 0.1 eV of the edge, that vertical distance falls to about 0.02 eV. The other spin's edge lies about 0.18 eV higher.", "HSE06 puts the valence top near k = (0, 0, 0.33), so the holes' masses may differ from these.", "The gap of these bands, 1.65 eV, is well under HSE06's, 2.93, but HSE06 can overstate the gaps of such compounds, so either may be the nearer.", "The remaining notes are on the crystal's structure and ground state.", "The crystal's relaxation began in space group C2/c with 34 atoms in the primitive cell, and didn't keep that symmetry."], "on_the_method": {"known_error": "We have no test on magnets or on bands as narrow as its electrons' and holes', whose masses depend strongly on the functional and the U, and whose real carriers often hop as small polarons."}}, "run_times": {"this_property": ["r²SCAN+U single point with band energies, 5 runs (34 atoms, 120 k-points, spin-polarised): from 39 s (bands at 74 k-points) to 4.0 min (bands at 301 k-points) on 16 vCPUs, summing to 10 min.", "BoltzTraP2, band interpolation and Boltzmann transport (34 atoms, 20 bands, 431 irreducible k-points): 12 s on 4 vCPUs (AMD EPYC).", "Together these used 2.8 vCPU-hours."]}}